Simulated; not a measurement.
{"material": "amorphous SiO₂/largely crystalline HfO₂ with an oxide layer of Ce, at 3.6×10¹⁴ cations/cm²", "family": "thinner and thicker dipole layers between amorphous silica and largely crystalline hafnia", "design": {"dopant": "Ce", "codopant": null, "share": 50, "cations": 4}, "added_cations_1e14_per_cm2": {"Ce": 3.63}, "method": "Learned potentials made this structure. NEP89 quenched the two films, and PET-MAD relaxed them, and then, with every mass set to 25 u, melted the middle of the stack at 5000 K, held it at 3200 K for 4.5 ps, cooled it to 1400 K in 9 ps and then to 100 K, and relaxed it. r²SCAN at 500 eV (PAW, Γ point, dipole correction) then relaxed it for up to 12 steps, towards 0.12 eV/Å. Atoms tagged 0 stayed where the potentials put them, and those tagged 2 moved as one body. The undoped stacks' and crystalline oxides' values were calculated beforehand in the DFT code, with the same PAW files. A threshold shift is the vacuum step of a blank, which is the same stack with a layer of HfO₂, less this stack's. The blank's layer has as many cations as this one. What HSE06 adds to the blank is taken from a blank with eight. No cell was tested for whether bonds still join the silica to the hafnia.", "check_against_measurements": "At this dose the method failed its check. With La, Al and Y, mean shifts from the blank were 0.165 V off, where predicting no shift gives 0.166, though the three came out in the measured order. From the stack with no layer, which wasn't the check's zero, they were 0.05 V off. The measured values were interpolated or scaled from other doses, and the other elements and quantities are unchecked at this one. No measured shift was compared for Ce.", "limits": "There is no silicon channel, gate metal or fixed charge, and the layer was put at the interface by hand. The potentials have no explicit long-range electrostatics. PET-MAD's energies favour large dipoles more than r²SCAN's do, so it probably exaggerates differences between layers. The slab's free faces can set its gap. The melt's height is fixed by an assumed volume for each oxide, which the added thickness mostly repeats.", "note": "This is one small glass. Its step scatters from glass to glass by 0.6 to 1.2 V, depending on the layer, so only the mean of many is a prediction. A state's shares are as the DFT code divides it among the atoms, and another division would give other shares.", "zero_of_the_shifts": "The blank only adds HfO₂ to HfO₂, which should shift nothing, yet its vacuum step lies 0.21 ± 0.05 V from that of the stack with no layer, for an unknown cause. So the zero of these shifts is unsure by about that much, and those from the blank were mostly more negative than the measured ones.", "threshold_shift_of_all_cells_V": {"mean": -0.343, "standard_error": 0.061, "cells": 125, "mean_from_the_stack_with_no_layer": -0.133}, "r2SCAN": {"vacuum_step_hafnia_less_silica_eV": -1.514, "slab_gap_eV": 1.847, "highest_filled_state_shares": {"Si": 0.0, "O": 0.95, "Hf": 0.04, "Ce": 0.01}, "lowest_empty_state_shares": {"Si": 0.0, "O": 0.03, "Hf": 0.0, "Ce": 0.97}, "threshold_shift_V": 0.353, "largest_force_left_eV_per_angstrom": 0.062, "dopants": {"Ce": {"effective_coordination_number": 4.21, "oxygen_bond_angstrom": 2.19, "share_of_its_oxygens_on_Si": 0.57, "share_of_its_oxygens_on_Hf": 0.36}}, "Si_O_Si_bridges": 42, "oxygens_on_one_Si": 12, "O_O_bonds": 0}, "structure_from_the_learned_potentials": {"cell_angstrom": [10.5, 10.5, 28.0], "elements": "Si Si O O Si O O Si O Si Si Si O O O O Si Si O O O O Si O O O O O Si O Si O O O O O Si O Si O Si O O O O O O O O O Si O Si Si Si Si O Si O O O O O Si Si O O O O O O Si O Hf O Hf O O O O O O O O O Hf O Hf Hf O O O O O O Hf Hf O Hf Hf O O O O O O Hf Hf O Hf Hf Hf O O Hf O Hf O O Hf O Hf O O Hf Hf O Hf O O O O O O Hf O O O O Hf O Hf O O O Ce Ce Ce O O O O O O Ce O", "tags": "011000010001101000101101010110100101011010111000000101110001111011010101222121111121211212211212111121122221112122212222222212112221112211221111111111111111", "positions_angstrom": [[4.136, 7.156, 6.315], [7.226, 0.197, 11.338], [7.426, 1.693, 10.559], [8.192, 3.64, 8.633], [0.783, 10.255, 5.967], [3.46, 0.611, 8.999], [5.888, 6.121, 8.534], [1.923, 5.708, 11.259], [10.328, 5.417, 7.912], [1.398, 2.364, 6.46], [1.23, 7.497, 5.886], [1.79, 8.559, 12.182], [8.304, 9.492, 11.042], [1.045, 3.868, 6.036], [2.576, 2.902, 9.83], [9.166, 0.664, 8.832], [3.33, 0.616, 7.392], [4.938, 7.411, 8.93], [0.421, 3.675, 15.253], [4.761, 0.127, 6.852], [7.309, 3.794, 18.983], [4.195, 2.513, 16.973], [5.347, 4.935, 7.511], [4.774, 7.541, 10.517], [4.253, 4.158, 8.421], [5.201, 8.404, 12.942], [7.31, 9.97, 7.068], [1.086, 6.26, 9.973], [9.366, 8.225, 10.913], [4.71, 5.647, 6.196], [8.282, 3.089, 10.179], [0.608, 2.029, 7.841], [0.932, 1.259, 5.331], [3.152, 1.365, 11.796], [3.703, 7.352, 7.874], [3.353, 5.274, 10.641], [5.804, 9.42, 7.136], [4.781, 8.692, 17.094], [8.002, 5.568, 12.252], [8.168, 1.87, 6.686], [10.467, 1.553, 9.264], [9.794, 10.191, 6.563], [7.003, 0.708, 12.85], [5.671, 10.127, 11.011], [1.099, 0.782, 10.123], [0.265, 6.257, 5.443], [1.03, 7.616, 7.515], [5.348, 8.243, 6.068], [2.071, 10.156, 6.985], [5.714, 8.797, 8.64], [7.937, 3.423, 7.06], [9.866, 2.686, 10.266], [8.584, 0.428, 7.31], [2.647, 1.324, 10.253], [3.854, 3.896, 9.97], [5.956, 7.176, 13.775], [6.418, 3.913, 6.883], [10.377, 4.962, 6.35], [2.784, 7.264, 5.458], [4.999, 3.278, 10.938], [8.787, 6.901, 11.684], [7.91, 4.35, 11.136], [10.13, 9.097, 17.328], [0.256, 6.779, 8.68], [4.699, 8.866, 11.451], [6.496, 6.081, 12.688], [2.973, 2.084, 6.762], [9.613, 7.761, 9.348], [0.846, 8.879, 5.116], [4.794, 6.852, 14.9], [8.918, 4.305, 6.105], [3.617, 1.613, 15.675], [3.57, 0.324, 22.82], [10.19, 7.322, 21.357], [6.056, 2.072, 21.057], [8.564, 5.549, 18.664], [6.054, 5.572, 21.064], [4.925, 5.654, 17.333], [9.876, 2.119, 13.407], [7.437, 7.238, 18.478], [2.117, 6.962, 12.277], [2.117, 1.068, 15.99], [0.805, 9.07, 21.064], [9.974, 5.7, 17.21], [0.803, 5.573, 21.07], [0.776, 7.339, 17.488], [9.742, 1.986, 17.075], [2.277, 2.073, 22.449], [6.043, 0.115, 17.246], [8.819, 3.821, 22.825], [8.78, 2.078, 20.861], [6.926, 2.03, 17.064], [9.965, 0.399, 19.198], [3.532, 2.079, 20.865], [7.441, 0.256, 18.87], [10.19, 3.822, 21.354], [3.351, 1.968, 18.814], [1.779, 7.007, 15.783], [0.499, 3.863, 17.276], [8.5, 2.003, 18.691], [6.055, 9.071, 21.061], [2.258, 0.203, 19.033], [9.866, 3.817, 19.104], [3.531, 9.07, 20.868], [3.568, 3.822, 22.823], [8.777, 5.571, 20.868], [2.276, 5.571, 22.453], [3.465, 8.99, 18.713], [7.315, 9.154, 16.936], [8.585, 9.017, 18.648], [2.276, 9.07, 22.452], [0.842, 0.394, 17.577], [8.819, 0.325, 22.815], [8.817, 7.322, 22.827], [7.525, 9.07, 22.449], [2.209, 7.361, 18.899], [10.193, 0.322, 21.348], [6.378, 3.821, 22.874], [3.527, 5.571, 20.867], [7.527, 2.073, 22.445], [3.567, 7.321, 22.822], [4.943, 0.323, 21.35], [6.38, 0.324, 22.874], [1.127, 3.82, 22.88], [3.554, 5.737, 18.782], [7.525, 5.571, 22.452], [4.509, 3.787, 19.184], [5.956, 3.853, 17.508], [1.13, 0.323, 22.875], [1.127, 7.324, 22.884], [6.377, 7.322, 22.877], [1.331, 4.473, 12.133], [4.757, 0.337, 18.915], [4.729, 0.419, 15.596], [4.939, 3.822, 21.349], [8.779, 9.068, 20.866], [1.568, 2.395, 18.192], [2.108, 9.162, 17.118], [0.805, 2.074, 21.061], [4.94, 7.32, 21.351], [6.541, 3.109, 14.104], [6.32, 7.199, 16.66], [9.889, 7.296, 19.231], [2.0, 5.038, 17.798], [7.338, 5.175, 16.809], [8.556, 3.167, 14.715], [3.128, 8.408, 15.214], [1.306, 2.803, 13.43], [4.684, 7.39, 19.331], [3.548, 2.5, 14.316], [0.308, 8.723, 11.516], [8.731, 4.903, 13.535], [1.873, 9.179, 13.666], [3.095, 9.216, 11.395], [5.268, 2.102, 12.711], [7.129, 7.514, 14.835]]}, "structure_after_r2SCAN": {"cell_angstrom": [10.5, 10.5, 28.0], "elements": "Si Si O O Si O O Si O Si Si Si O O O O Si Si O O O O Si O O O O O Si O Si O O O O O Si O Si O Si O O O O O O O O O Si O Si Si Si Si O Si O O O O O Si Si O O O O O O Si O Hf O Hf O O O O O O O O O Hf O Hf Hf O O O O O O Hf Hf O Hf Hf O O O O O O Hf Hf O Hf Hf Hf O O Hf O Hf O O Hf O Hf O O Hf Hf O Hf O O O O O O Hf O O O O Hf O Hf O O O Ce Ce Ce O O O O O O Ce O", "tags": "011000010001101000101101010110100101011010111000000101110001111011010101222121111121211212211212111121122221112122212222222212112221112211221111111111111111", "positions_angstrom": [[4.136, 7.156, 6.315], [7.219, 0.237, 11.358], [7.428, 1.656, 10.488], [8.192, 3.64, 8.633], [0.783, 10.255, 5.967], [3.46, 0.611, 8.999], [5.888, 6.121, 8.534], [1.934, 5.783, 11.237], [10.328, 5.417, 7.912], [1.398, 2.364, 6.46], [1.23, 7.497, 5.886], [1.71, 8.662, 11.979], [8.205, 9.456, 11.036], [1.045, 3.868, 6.036], [2.529, 2.913, 9.834], [9.166, 0.664, 8.832], [3.33, 0.616, 7.392], [4.938, 7.411, 8.93], [0.164, 3.45, 14.837], [4.761, 0.127, 6.852], [6.969, 3.64, 18.535], [3.897, 2.328, 16.608], [5.347, 4.935, 7.511], [4.746, 7.564, 10.502], [4.253, 4.158, 8.421], [4.98, 8.397, 12.871], [7.31, 9.97, 7.068], [1.15, 6.356, 9.943], [9.261, 8.179, 10.857], [4.71, 5.647, 6.196], [8.27, 3.056, 10.147], [0.608, 2.029, 7.841], [0.932, 1.259, 5.331], [3.074, 1.316, 11.744], [3.703, 7.352, 7.874], [3.357, 5.27, 10.667], [5.804, 9.42, 7.136], [4.389, 8.598, 16.595], [7.904, 5.52, 12.176], [8.168, 1.87, 6.686], [10.455, 1.556, 9.246], [9.794, 10.191, 6.563], [7.088, 0.848, 12.861], [5.626, 10.198, 11.098], [1.074, 0.771, 10.107], [0.265, 6.257, 5.443], [1.03, 7.616, 7.515], [5.348, 8.243, 6.068], [2.071, 10.156, 6.985], [5.714, 8.797, 8.64], [7.937, 3.423, 7.06], [9.872, 2.694, 10.252], [8.584, 0.428, 7.31], [2.614, 1.319, 10.2], [3.831, 3.893, 9.962], [5.742, 7.056, 13.521], [6.418, 3.913, 6.883], [10.377, 4.962, 6.35], [2.784, 7.264, 5.458], [4.942, 3.209, 10.908], [8.748, 6.851, 11.668], [7.853, 4.308, 11.065], [9.717, 8.981, 16.826], [0.256, 6.779, 8.68], [4.608, 8.921, 11.371], [6.37, 6.069, 12.401], [2.973, 2.084, 6.762], [9.528, 7.688, 9.306], [0.846, 8.879, 5.116], [4.55, 6.56, 14.516], [8.918, 4.305, 6.105], [3.304, 1.511, 15.29], [3.208, 0.174, 22.35], [9.827, 7.171, 20.886], [5.694, 1.922, 20.586], [8.232, 5.401, 18.214], [5.691, 5.421, 20.594], [4.578, 5.49, 16.884], [9.686, 1.916, 12.997], [7.108, 7.122, 18.126], [2.138, 7.081, 12.227], [1.837, 0.938, 15.607], [0.442, 8.92, 20.594], [9.684, 5.521, 16.79], [0.44, 5.422, 20.6], [0.358, 7.256, 17.006], [9.37, 1.838, 16.564], [1.914, 1.922, 21.978], [5.68, 0.022, 16.836], [8.456, 3.67, 22.355], [8.417, 1.927, 20.391], [6.634, 1.886, 16.632], [9.596, 0.242, 18.717], [3.17, 1.929, 20.394], [7.057, 0.154, 18.463], [9.827, 3.672, 20.883], [2.962, 1.811, 18.375], [1.359, 6.762, 15.328], [0.188, 3.697, 16.848], [8.151, 1.87, 18.236], [5.692, 8.921, 20.591], [1.891, 0.01, 18.559], [9.521, 3.654, 18.646], [3.168, 8.92, 20.398], [3.205, 3.671, 22.353], [8.414, 5.421, 20.398], [1.913, 5.42, 21.983], [3.081, 8.816, 18.233], [6.92, 9.047, 16.578], [8.223, 8.922, 18.219], [1.913, 8.92, 21.982], [0.49, 0.226, 17.101], [8.456, 0.174, 22.345], [8.454, 7.171, 22.356], [7.162, 8.92, 21.979], [1.856, 7.145, 18.35], [9.83, 0.172, 20.878], [6.015, 3.67, 22.404], [3.165, 5.421, 20.396], [7.164, 1.922, 21.975], [3.205, 7.171, 22.351], [4.58, 0.172, 20.88], [6.017, 0.173, 22.404], [0.765, 3.67, 22.41], [3.217, 5.545, 18.323], [7.162, 5.42, 21.981], [4.197, 3.623, 18.733], [5.641, 3.711, 17.042], [0.767, 0.172, 22.404], [0.764, 7.174, 22.414], [6.014, 7.172, 22.407], [1.216, 4.603, 12.051], [4.374, 0.179, 18.47], [4.506, 0.437, 15.038], [4.576, 3.671, 20.879], [8.416, 8.918, 20.396], [1.149, 2.172, 17.798], [1.712, 8.97, 16.628], [0.442, 1.923, 20.591], [4.577, 7.169, 20.88], [6.15, 3.1, 14.127], [5.98, 7.056, 16.372], [9.559, 7.184, 18.753], [1.79, 4.682, 17.323], [7.011, 5.112, 16.481], [8.294, 2.758, 14.312], [2.823, 8.046, 14.799], [1.089, 2.733, 13.059], [4.338, 7.248, 18.836], [3.212, 2.557, 14.052], [0.218, 8.72, 11.368], [8.483, 4.742, 13.466], [1.775, 9.337, 13.43], [3.015, 9.271, 11.159], [5.053, 2.022, 12.708], [6.868, 7.411, 14.609]]}, "run_times": ["melt and quench of 2 cells with the learned potential PET-MAD, 64 runs (156 atoms): 2,606 to 5,207 s each on 4 vCPUs (AMD EPYC, Intel Xeon).", "r²SCAN relaxation, 128 runs (156 atoms): 310 to 4,120 s each on 16 vCPUs (AMD EPYC, Intel Xeon).", "HSE06 single point, 4 runs (156 atoms): 414 to 1,351 s each on 16 vCPUs (AMD EPYC)."]}